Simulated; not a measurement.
{"formula": "TlBa2YCu2O7", "space_group": "P4/mmm", "property": "Bader charges", "method": {"name": "r²SCAN+U (U = 3 eV on Cu), with Bader's analysis of the density", "program": "our DFT code", "known_error": "In our tests on over 100 crystals, our DFT code's and VASP's mean charges of an element differed by 0.01 e in the median, and by about 0.3 e at most, in perchlorates, where our DFT code's match a calculation with all the electrons."}, "notes": ["Sites are numbered by element in the order of the structure's list, and are given only where an element's atoms differ by 0.05 e or more.", "A Bader charge is not an oxidation state: in a salt it's usually smaller, and in an alloy it also counts how the atoms share the space.", "Our own script averages the atoms' charges, and gives any maximum of the density on a bond between two like atoms of a non-metal or metalloid to those atoms.", "The values leave out spin–orbit coupling.", "The remaining notes are on the crystal's structure and ground state.", "In our tests on ten oxides and oxychlorides of divalent Cu, the gap in r²SCAN with a U missed measured ones by 0.4 eV on average, and was from 1.0 too narrow to 0.4 too wide.", "r²SCAN+U can choose the wrong magnetic order, or give one to a crystal that really has none.", "Where Cu is beyond divalent, the gap and the moments can be false: r²SCAN with a U gave both to LaCuO₃, whose films are paramagnetic metals (Wang et al., arXiv:2504.07369, 2025)."], "values": {"mean_charges_e": {"Tl": 1.37, "Ba": 1.56, "Y": 2.24, "Cu": 1.09, "O": -1.27}, "charges_of_unlike_sites_e": {"O1": -1.28, "O2": -1.21, "O3": -1.3}, "mean_basin_volumes_Å3": {"Tl": 19.1, "Ba": 22.0, "Y": 11.8, "Cu": 10.0, "O": 13.0}}, "structure": {"cell": {"a": 3.851, "c": 12.558}, "sites": [["Tl", "1a", 0, 0, 0], ["Ba", "2h", 0.5, 0.5, 0.2073], ["Y", "1d", 0.5, 0.5, 0.5], ["Cu", "2g", 0, 0, 0.3718], ["O", "1c", 0.5, 0.5, 0], ["O", "2g", 0, 0, 0.1651], ["O", "4i", 0, 0.5, 0.3865]], "relaxed_in": "r²SCAN+U (U = 3 eV on Cu)", "starting_structure": "a calculated one from the Materials Project"}, "ground_state": {"method": "r²SCAN+U", "program": "our DFT code", "energy_above_hull_meV_per_atom": 0, "magnetic_order": "antiferromagnetic"}, "run_times": {"this_property": ["Our DFT code, r²SCAN+U single point with Bader charges (26 atoms, 100 k-points, spin-polarised): 24 s on 16 vCPUs (AMD EPYC)."]}}